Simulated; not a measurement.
{"formula": "Na2Sm2Ti3O10", "space_group": "I4/mmm", "property": "electric field gradients and quadrupole couplings", "method": {"name": "r²SCAN", "program": "our DFT code", "known_error": "In our tests on 74 crystals, 83 quadrupole couplings of various elements lay typically 10% from the measured ones, and within 25% four times in five, though small ones can be far off."}, "notes": ["The gradients are for atoms at rest. Vzz is the tensor's principal value of largest size. A coupling is the size of eQVzz/h, for the isotope's tabulated quadrupole moment Q (Stone, IAEA, INDC(NDS)-0833, 2021). A site's number counts its element's sites in the structure's order.", "Any hyperfine field from the 4f moments of Sm is left out.", "The remaining notes are on the crystal's structure and ground state.", "Sm is calculated as trivalent, with its 4f electrons held in the core, so their moment and levels are left out. Its PAW file is pslibrary's, regenerated with an added f projector that was set by agreement with VASP.", "Sm's empty 4f level may really lie below the conduction band, and narrow the gap.", "The gap in r²SCAN is usually too narrow, unless a real 4f level lies inside it."], "structure": {"cell": {"a": 3.802, "c": 28.394}, "sites": [["Na", "4e", 0, 0, 0.288], ["Sm", "4e", 0, 0, 0.4247], ["Ti", "2a", 0, 0, 0], ["Ti", "4e", 0, 0, 0.1464], ["O", "4c", 0, 0.5, 0], ["O", "4e", 0, 0, 0.0674], ["O", "4e", 0, 0, 0.2079], ["O", "8g", 0, 0.5, 0.131]], "relaxed_in": "r²SCAN", "starting_structure": "a calculated one from the Materials Project"}, "values": {"sites": {"Na": {"Vzz_1e21_V_per_m2": -0.63, "asymmetry": 0.0, "Vzz_axis": "along c (towards a neighbouring O)", "isotope": "23Na", "quadrupole_coupling_size_MHz": 1.59, "highest_NQR_line_MHz": 0.795}, "Sm": {"Vzz_1e21_V_per_m2": null}, "Ti1": {"Vzz_1e21_V_per_m2": -0.67, "asymmetry": 0.0, "isotope": "49Ti", "quadrupole_coupling_size_MHz": 3.99, "highest_NQR_line_MHz": 0.856}, "Ti2": {"Vzz_1e21_V_per_m2": -1.87, "asymmetry": 0.0, "isotope": "49Ti", "quadrupole_coupling_size_MHz": 11.2, "highest_NQR_line_MHz": 2.4}, "O1": {"Vzz_1e21_V_per_m2": -0.78, "asymmetry": 0.0, "isotope": "17O", "quadrupole_coupling_size_MHz": 0.484, "highest_NQR_line_MHz": 0.145}, "O2": {"Vzz_1e21_V_per_m2": -1.32, "asymmetry": 0.0, "isotope": "17O", "quadrupole_coupling_size_MHz": 0.82, "highest_NQR_line_MHz": 0.246}, "O3": {"Vzz_1e21_V_per_m2": -2.81, "asymmetry": 0.0, "isotope": "17O", "quadrupole_coupling_size_MHz": 1.74, "highest_NQR_line_MHz": 0.522}, "O4": {"Vzz_1e21_V_per_m2": -1.6, "asymmetry": 0.51, "isotope": "17O", "quadrupole_coupling_size_MHz": 0.99, "highest_NQR_line_MHz": 0.284}}}, "ground_state": {"method": "r²SCAN", "program": "our DFT code", "energy_above_hull_meV_per_atom": 46, "magnetic_order_without_4f_moments": "none"}, "notes_on_the_results": {"notes": ["In 10²¹ V/m², Vzz comes out as +3.39 (asymmetry 0.00) at Sm. That isn't given as a value, since the 4f electrons are frozen as a round shell, which leaves out their own gradient."]}, "run_times": {"this_property": ["Our DFT code, r²SCAN single point with electric field gradients (17 atoms, 200 k-points): 12 s on 4 vCPUs (AMD EPYC)."]}}